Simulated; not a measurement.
{"pair": "P–Bi", "atomic_numbers": [15, 83], "series": ["Short-range repulsion between P and another atom", "Short-range repulsion between Bi and another atom"], "about": "The energy of two neutral atoms as they're pushed together, over that of the separate atoms in the same method. It sets how an ion scatters and slows in plasma etching, sputtering and implantation. Each value is that of the lowest electronic state found with the nuclei at rest. A real collision can be too fast to stay in that state, and can eject electrons, and in a solid the neighbours change the last few eV.", "method": "All-electron calculations in PySCF, spin-unrestricted, with scalar relativity (spin-free X2C), Gaussian nuclei, density fitting and no spin–orbit coupling. The basis is Dyall's uncontracted all-electron triple-zeta one, to which we added even-tempered diffuse functions, and d and f functions in its gaps. It has no counterpoise correction. Of the functionals, r²SCAN is the main one, and only ωB97M-V has a term for dispersion.", "search": "At each distance r²SCAN searched the spins and the numbers of filled σ, π, δ and φ orbitals, in the like double-zeta basis, with real orbitals and the symmetry C2v. It moved one electron at a time, tried the neighbouring distances' configurations and orbitals, and tried opposite spins on the two atoms. The other methods ranked up to twelve of its configurations within 2 eV of its lowest, in that basis. Its own lowest few and each of theirs were then run in the triple-zeta basis, where each method gives its lowest. They all start from r²SCAN's orbitals, so they can miss a state that it puts higher or lacks, as where Hartree–Fock would part the two spins further, or slide into another of the same symmetry. No solution's stability was tested, so one may be a saddle point, and too high. For each free atom, up to eight within 2 eV were run in every method. A d-block atom was also run from every high-spin filling of its s and d orbitals, and of their hybrids. Under about 100 eV, Hartree–Fock then made a like search of its own for the pair, and gives the lower of its two results. MP2 and CCSD(T) weren't run on that search's states.", "correlated_methods": "CCSD(T) is unrestricted MP2 in the triple-zeta basis, plus the difference between CCSD(T) and MP2 in the double-zeta one, without its highest empty orbitals. For the pair it's the lowest over the configurations that are lowest in r²SCAN, ωB97M-V or MP2. A run with an amplitude over 0.6 has broken down, and isn't counted, for the pair or for an atom. CCSD(T) also needs the same Hartree–Fock determinant in both bases. So under 100 eV it isn't given where a jump in the difference between their MP2 correlation energies suggests otherwise, as at about 0.2% of points. MP2 and CCSD(T) correlate the outer 20 of the 98 electrons, and are given only at distances where a gap still lies between those and the rest. In MP2 tests of four heavy pairs that freeze shallow shells, that raised the repulsion by up to 4% at 20 to 110 eV, and by up to 16% at a few eV.", "formulas": "ZBL, Kr–C and Molière aren't calculations of this pair. They're the general screened Coulomb formulas that simulators of sputtering and implantation use, with the last two on Firsov's screening length, as in SDTrimSP's manual (Mutzke et al., report IPP 2019-02).", "numerical_checks": "A sample of 89 pairs was searched again, about twice as widely. Atoms with open d shells are the hardest to search, and there is one such atom in 39 of those pairs, and two in 14. Of the sample's 1845 distances, the second search was over 0.05 eV lower at 5 (at worst by 0.08 eV, for Mg–La at 2.2 Å, or 4% of its energy of 2.11 eV), and the first at 4 (at worst by 0.12 eV, for Br–Zr at 2 Å, or 7.1% of its energy of -1.67 eV). At 24 test geometries of 12 pairs, a much finer grid, exact integrals on the same density, and dropping fewer nearly dependent functions each moved r²SCAN's repulsion by at most 0.004 eV, and at most 0.7%.", "lab_check": "This sort of pair hasn't been checked against measurements, which we have only for pairs of noble gases. Pairs of noble gases missed our check against 26 curves of 14 pairs, which were fitted to the scattering of fast beams between 1954 and 1974, and mostly come from one review (Leonas, Sov. Phys. Usp. 15, 266 (1973)). At the middles of those curves, from 0.4 to 78 eV, r²SCAN's closest approach is off by a mean 5.4% (the mark was 5%, the signed mean is +3.7% and the worst 13%), CCSD(T)'s by 5.4% and the ZBL formula's by 9.7%. In its changes between pairs, of a mean 0.61 Å, r²SCAN is off by 21% (the mark was a third), with the right sign in 219 of the 222 over 0.1 Å.", "doubts": ["All the methods lack spin–orbit coupling, which is strong in Bi. In rough tests of six pairs with W, Pt, Pb or Bi (smeared r²SCAN without spin, in the double-zeta basis), it raised the repulsion by 8 to 48% at 2 to 5 eV, and moved it by up to 5% near 35 eV, and by at most 0.6% over 200 eV. So the last few eV are probably too low, and the free atom's spin needn't be the real one's."], "free_atoms_in_r²SCAN": {"P": {"spin": 3, "highest_filled_level_eV": -6.68}, "Bi": {"spin": 3, "highest_filled_level_eV": -5.56}}, "energies_eV": [{"distance_Å": 0.3, "r²SCAN": 7385.8, "LDA": 7367.7, "PBE0": 7381.9, "ωB97M-V": 7385.3, "Hartree–Fock": 7397.3, "ZBL": 7869.7, "Kr–C": 7267.8, "Molière": 7709.0}, {"distance_Å": 0.35, "r²SCAN": 5000.5, "LDA": 4984.1, "PBE0": 4997.4, "ωB97M-V": 5000.7, "Hartree–Fock": 5012.3, "ZBL": 5289.2, "Kr–C": 4864.6, "Molière": 5397.2}, {"distance_Å": 0.4, "r²SCAN": 3495.1, "LDA": 3480.6, "PBE0": 3492.5, "ωB97M-V": 3495.5, "Hartree–Fock": 3505.7, "ZBL": 3678.3, "Kr–C": 3362.0, "Molière": 3896.9}, {"distance_Å": 0.45, "r²SCAN": 2497.6, "LDA": 2485.8, "PBE0": 2495.6, "ωB97M-V": 2498.1, "Hartree–Fock": 2506.8, "ZBL": 2628.9, "Kr–C": 2384.3, "Molière": 2876.1}, {"distance_Å": 0.5, "r²SCAN": 1827.4, "LDA": 1816.9, "PBE0": 1825.8, "ωB97M-V": 1827.7, "Hartree–Fock": 1836.0, "MP2": 1831.6, "CCSD(T)": 1831.7, "ZBL": 1921.3, "Kr–C": 1727.5, "Molière": 2157.2}, {"distance_Å": 0.6, "r²SCAN": 1044.8, "LDA": 1036.1, "PBE0": 1043.4, "ωB97M-V": 1044.5, "Hartree–Fock": 1052.0, "MP2": 1047.4, "CCSD(T)": 1047.9, "ZBL": 1081.1, "Kr–C": 954.8, "Molière": 1255.7}, {"distance_Å": 0.7, "r²SCAN": 629.6, "LDA": 622.0, "PBE0": 628.3, "ωB97M-V": 629.0, "Hartree–Fock": 636.4, "MP2": 631.6, "CCSD(T)": 632.3, "ZBL": 641.1, "Kr–C": 556.4, "Molière": 754.3}, {"distance_Å": 0.8, "r²SCAN": 385.3, "LDA": 379.2, "PBE0": 384.3, "ωB97M-V": 384.7, "Hartree–Fock": 390.8, "MP2": 386.4, "CCSD(T)": 387.1, "ZBL": 395.2, "Kr–C": 337.0, "Molière": 463.1}, {"distance_Å": 0.9, "r²SCAN": 240.8, "LDA": 236.0, "PBE0": 240.1, "ωB97M-V": 240.3, "Hartree–Fock": 245.3, "MP2": 241.2, "CCSD(T)": 241.8, "ZBL": 251.2, "Kr–C": 210.1, "Molière": 288.9}, {"distance_Å": 1.0, "r²SCAN": 154.7, "LDA": 150.8, "PBE0": 154.2, "ωB97M-V": 154.2, "Hartree–Fock": 158.7, "MP2": 154.8, "CCSD(T)": 155.3, "ZBL": 163.7, "Kr–C": 133.8, "Molière": 182.6}, {"distance_Å": 1.1, "r²SCAN": 101.8, "LDA": 98.42, "PBE0": 101.4, "ωB97M-V": 101.3, "Hartree–Fock": 105.5, "MP2": 101.7, "CCSD(T)": 102.2, "ZBL": 109.0, "Kr–C": 86.57, "Molière": 116.5}, {"distance_Å": 1.2, "r²SCAN": 67.79, "LDA": 64.82, "PBE0": 67.45, "ωB97M-V": 67.33, "Hartree–Fock": 71.34, "MP2": 67.7, "CCSD(T)": 68.16, "ZBL": 74.0, "Kr–C": 56.72, "Molière": 74.98}, {"distance_Å": 1.3, "r²SCAN": 45.02, "LDA": 42.34, "PBE0": 44.71, "ωB97M-V": 44.55, "Hartree–Fock": 48.46, "MP2": 44.91, "CCSD(T)": 45.34, "ZBL": 51.12, "Kr–C": 37.53, "Molière": 48.59}, {"distance_Å": 1.4, "r²SCAN": 29.32, "LDA": 26.87, "PBE0": 29.03, "ωB97M-V": 28.84, "Hartree–Fock": 32.64, "MP2": 29.2, "CCSD(T)": 29.6, "ZBL": 35.88, "Kr–C": 25.02, "Molière": 31.68}, {"distance_Å": 1.5, "r²SCAN": 18.34, "LDA": 16.11, "PBE0": 18.08, "ωB97M-V": 17.87, "Hartree–Fock": 21.55, "MP2": 18.22, "CCSD(T)": 18.58, "ZBL": 25.55, "Kr–C": 16.79, "Molière": 20.76}, {"distance_Å": 1.6, "r²SCAN": 10.69, "LDA": 8.641, "PBE0": 10.47, "ωB97M-V": 10.24, "Hartree–Fock": 13.8, "MP2": 10.57, "CCSD(T)": 10.9, "ZBL": 18.44, "Kr–C": 11.32, "Molière": 13.66}, {"distance_Å": 1.8, "r²SCAN": 1.894, "LDA": 0.115, "PBE0": 1.73, "ωB97M-V": 1.537, "Hartree–Fock": 4.91, "MP2": 1.788, "CCSD(T)": 2.042, "ZBL": 9.949, "Kr–C": 5.217, "Molière": 5.986}, {"distance_Å": 2.0, "r²SCAN": -1.821, "LDA": -3.446, "PBE0": -1.921, "ωB97M-V": -2.04, "Hartree–Fock": 1.224, "MP2": -1.936, "CCSD(T)": -1.721, "ZBL": 5.584, "Kr–C": 2.436, "Molière": 2.655}, {"distance_Å": 2.2, "r²SCAN": -2.966, "LDA": -4.524, "PBE0": -3.002, "ωB97M-V": -3.018, "Hartree–Fock": -0.187, "MP2": -3.159, "CCSD(T)": -2.937, "ZBL": 3.233, "Kr–C": 1.149, "Molière": 1.19}], "closest_approach": {"about": "The turning point of a head-on collision with that energy in the centre-of-mass frame, by interpolating each method's energies.", "values": [{"energy_eV": 1, "distance_Å": {"r²SCAN": 1.834, "LDA": 1.769, "PBE0": 1.828, "ωB97M-V": 1.821, "Hartree–Fock": 2.019, "MP2": 1.83, "CCSD(T)": 1.84, "ZBL": 2.659, "Kr–C": 2.237, "Molière": 2.244}, "formulas'_errors_in_%_of_r²SCAN's_distance": {"ZBL": 45.0, "Kr–C": 22.0, "Molière": 22.3}, "of_the_methods_but_Hartree–Fock": {"spread_in_%_of_r²SCAN's_distance": 3.9, "against_ZBL": "all stop the atoms closer together"}}, {"energy_eV": 3, "distance_Å": {"r²SCAN": 1.763, "LDA": 1.712, "PBE0": 1.757, "ωB97M-V": 1.751, "Hartree–Fock": 1.883, "MP2": 1.76, "CCSD(T)": 1.768, "ZBL": 2.228, "Kr–C": 1.945, "Molière": 1.97}, "formulas'_errors_in_%_of_r²SCAN's_distance": {"ZBL": 26.4, "Kr–C": 10.3, "Molière": 11.7}, "of_the_methods_but_Hartree–Fock": {"spread_in_%_of_r²SCAN's_distance": 3.2, "against_ZBL": "all stop the atoms closer together"}}, {"energy_eV": 10, "distance_Å": {"r²SCAN": 1.611, "LDA": 1.579, "PBE0": 1.607, "ωB97M-V": 1.604, "Hartree–Fock": 1.666, "MP2": 1.609, "CCSD(T)": 1.614, "ZBL": 1.798, "Kr–C": 1.632, "Molière": 1.675}, "formulas'_errors_in_%_of_r²SCAN's_distance": {"ZBL": 11.6, "Kr–C": 1.3, "Molière": 4.0}, "of_the_methods_but_Hartree–Fock": {"spread_in_%_of_r²SCAN's_distance": 2.2, "against_ZBL": "all stop the atoms closer together"}}, {"energy_eV": 30, "distance_Å": {"r²SCAN": 1.395, "LDA": 1.377, "PBE0": 1.393, "ωB97M-V": 1.391, "Hartree–Fock": 1.421, "MP2": 1.394, "CCSD(T)": 1.397, "ZBL": 1.452, "Kr–C": 1.355, "Molière": 1.413}, "formulas'_errors_in_%_of_r²SCAN's_distance": {"ZBL": 4.1, "Kr–C": -2.9, "Molière": 1.3}, "of_the_methods_but_Hartree–Fock": {"spread_in_%_of_r²SCAN's_distance": 1.5, "against_ZBL": "all stop the atoms closer together"}}, {"energy_eV": 100, "distance_Å": {"r²SCAN": 1.104, "LDA": 1.096, "PBE0": 1.103, "ωB97M-V": 1.103, "Hartree–Fock": 1.113, "MP2": 1.104, "CCSD(T)": 1.105, "ZBL": 1.122, "Kr–C": 1.067, "Molière": 1.134}, "formulas'_errors_in_%_of_r²SCAN's_distance": {"ZBL": 1.6, "Kr–C": -3.4, "Molière": 2.7}, "of_the_methods_but_Hartree–Fock": {"spread_in_%_of_r²SCAN's_distance": 0.8, "against_ZBL": "all stop the atoms closer together"}}, {"energy_eV": 300, "distance_Å": {"r²SCAN": 0.853, "LDA": 0.849, "PBE0": 0.852, "ωB97M-V": 0.852, "Hartree–Fock": 0.856, "MP2": 0.853, "CCSD(T)": 0.853, "ZBL": 0.86, "Kr–C": 0.824, "Molière": 0.892}, "formulas'_errors_in_%_of_r²SCAN's_distance": {"ZBL": 0.9, "Kr–C": -3.3, "Molière": 4.6}, "of_the_methods_but_Hartree–Fock": {"spread_in_%_of_r²SCAN's_distance": 0.6, "against_ZBL": "all stop the atoms closer together"}}, {"energy_eV": 1000, "distance_Å": {"r²SCAN": 0.608, "LDA": 0.607, "PBE0": 0.608, "ωB97M-V": 0.608, "Hartree–Fock": 0.61, "MP2": 0.609, "CCSD(T)": 0.609, "ZBL": 0.614, "Kr–C": 0.592, "Molière": 0.644}, "formulas'_errors_in_%_of_r²SCAN's_distance": {"ZBL": 1.0, "Kr–C": -2.7, "Molière": 5.9}, "of_the_methods_but_Hartree–Fock": {"spread_in_%_of_r²SCAN's_distance": 0.4, "against_ZBL": "all stop the atoms closer together"}}, {"energy_eV": 3000, "distance_Å": {"r²SCAN": 0.4223, "LDA": 0.4217, "PBE0": 0.4222, "ωB97M-V": 0.4223, "Hartree–Fock": 0.4228, "ZBL": 0.4299, "Kr–C": 0.4162, "Molière": 0.4429}, "formulas'_errors_in_%_of_r²SCAN's_distance": {"ZBL": 1.8, "Kr–C": -1.4, "Molière": 4.9}, "of_the_methods_but_Hartree–Fock": {"spread_in_%_of_r²SCAN's_distance": 0.2, "against_ZBL": "all stop the atoms closer together"}}]}, "momentum_transfer_cross_section": {"about": "The classical scattering integral of 1 − cos θ over the impact area, at that energy in the centre-of-mass frame, by our own quadrature. A calculated curve counts only where it's positive, so the pair's attraction is left out. The nuclear stopping is the energy that the moving atom loses to one at rest, integrated over the impact area, and so is that area times half its loss in a head-on collision. It's for the elements' mean masses, and leaves out electronic stopping.", "values": [{"energy_eV": 100, "area_Å²": {"r²SCAN": 4.52, "LDA": 4.44, "PBE0": 4.51, "ωB97M-V": 4.51, "Hartree–Fock": 4.6, "MP2": 4.52, "CCSD(T)": 4.53, "ZBL": 4.62, "Kr–C": 4.14, "Molière": 4.62}, "formulas'_errors_in_%_of_r²SCAN's_area": {"ZBL": 2.2, "Kr–C": -8.3, "Molière": 2.3}, "nuclear_stopping": {"P on Bi": {"energy_in_the_laboratory_eV": 115, "eV_Å²": {"r²SCAN": 117.0, "ZBL": 119.0}}, "Bi on P": {"energy_in_the_laboratory_eV": 775, "eV_Å²": {"r²SCAN": 787.0, "ZBL": 805.0}}}}, {"energy_eV": 300, "area_Å²": {"r²SCAN": 2.75, "LDA": 2.72, "PBE0": 2.75, "ωB97M-V": 2.75, "Hartree–Fock": 2.77, "MP2": 2.75, "CCSD(T)": 2.75, "ZBL": 2.79, "Kr–C": 2.55, "Molière": 2.95}, "formulas'_errors_in_%_of_r²SCAN's_area": {"ZBL": 1.3, "Kr–C": -7.2, "Molière": 7.4}, "nuclear_stopping": {"P on Bi": {"energy_in_the_laboratory_eV": 344, "eV_Å²": {"r²SCAN": 213.0, "ZBL": 216.0}}, "Bi on P": {"energy_in_the_laboratory_eV": 2324, "eV_Å²": {"r²SCAN": 1440.0, "ZBL": 1460.0}}}}, {"energy_eV": 1000, "area_Å²": {"r²SCAN": 1.46, "LDA": 1.46, "PBE0": 1.46, "ωB97M-V": 1.46, "Hartree–Fock": 1.47, "MP2": 1.47, "CCSD(T)": 1.47, "ZBL": 1.48, "Kr–C": 1.37, "Molière": 1.62}, "formulas'_errors_in_%_of_r²SCAN's_area": {"ZBL": 0.9, "Kr–C": -6.6, "Molière": 10.8}, "nuclear_stopping": {"P on Bi": {"energy_in_the_laboratory_eV": 1148, "eV_Å²": {"r²SCAN": 378.0, "ZBL": 382.0}}, "Bi on P": {"energy_in_the_laboratory_eV": 7747, "eV_Å²": {"r²SCAN": 2550.0, "ZBL": 2570.0}}}}, {"energy_eV": 3000, "area_Å²": {"r²SCAN": 0.735, "LDA": 0.733, "PBE0": 0.735, "ωB97M-V": 0.735, "Hartree–Fock": 0.737, "ZBL": 0.756, "Kr–C": 0.706, "Molière": 0.823}, "formulas'_errors_in_%_of_r²SCAN's_area": {"ZBL": 2.9, "Kr–C": -3.9, "Molière": 11.9}, "nuclear_stopping": {"P on Bi": {"energy_in_the_laboratory_eV": 3445, "eV_Å²": {"r²SCAN": 570.0, "ZBL": 586.0}}, "Bi on P": {"energy_in_the_laboratory_eV": 23241, "eV_Å²": {"r²SCAN": 3840.0, "ZBL": 3950.0}}}}]}, "electronic_states": {"about": "In r²SCAN. The screening is the energy as a share of the bare nuclei's repulsion. The spin is the excess of electrons with one spin over those with the other, or 2S. Where S² is well over S(S + 1), the determinant mixes several spin states, and its spin needn't be the true ground state's. Other methods' spins are given where their lowest configuration's differs. A dipole is positive if the second atom's end is. The next configuration's energy is over the lowest's, and is given only where one that was run lies within 1 eV. It has to differ in its numbers of σ, π, δ or φ electrons, or of doubly filled orbitals.", "values": [{"distance_Å": 0.3, "screening": 0.124, "electrons": "35 σ, 40 π, 19 δ, 4 φ", "spin": 2, "S²": 2.0, "highest_filled_level_eV": -2.06, "dipole_D": 1.08, "next_configuration_eV": 0.02, "starts_tried": 17}, {"distance_Å": 0.35, "screening": 0.0976, "electrons": "35 σ, 40 π, 19 δ, 4 φ", "spin": 2, "S²": 2.0, "highest_filled_level_eV": -2.09, "dipole_D": 2.1, "next_configuration_eV": 0.54, "starts_tried": 21}, {"distance_Å": 0.4, "screening": 0.078, "electrons": "35 σ, 40 π, 19 δ, 4 φ", "spin": 2, "S²": 2.01, "highest_filled_level_eV": -1.88, "dipole_D": 2.77, "spin_in_other_methods": {"Hartree–Fock": 4}, "next_configuration_eV": 0.24, "starts_tried": 22}, {"distance_Å": 0.45, "screening": 0.0627, "electrons": "35 σ, 41 π, 18 δ, 4 φ", "spin": 4, "S²": 6.01, "highest_filled_level_eV": -2.59, "dipole_D": 0.73, "spin_in_other_methods": {"LDA": 2}, "next_configuration_eV": 0.49, "starts_tried": 19}, {"distance_Å": 0.5, "screening": 0.051, "electrons": "36 σ, 41 π, 17 δ, 4 φ", "spin": 2, "S²": 2.26, "highest_filled_level_eV": -2.81, "dipole_D": 1.56, "starts_tried": 23}, {"distance_Å": 0.6, "screening": 0.035, "electrons": "37 σ, 41 π, 16 δ, 4 φ", "spin": 2, "S²": 2.01, "highest_filled_level_eV": -2.83, "dipole_D": -1.03, "spin_in_other_methods": {"ωB97M-V": 0, "MP2": 0, "CCSD(T)": 0}, "next_configuration_eV": 0.29, "starts_tried": 20}, {"distance_Å": 0.7, "screening": 0.0246, "electrons": "38 σ, 40 π, 16 δ, 4 φ", "spin": 0, "S²": 0.0, "highest_filled_level_eV": -3.58, "dipole_D": 2.21, "starts_tried": 10}, {"distance_Å": 0.8, "screening": 0.0172, "electrons": "38 σ, 40 π, 16 δ, 4 φ", "spin": 0, "S²": 0.0, "highest_filled_level_eV": -3.23, "dipole_D": 3.73, "starts_tried": 8}, {"distance_Å": 0.9, "screening": 0.0121, "electrons": "38 σ, 40 π, 16 δ, 4 φ", "spin": 0, "S²": 0.0, "highest_filled_level_eV": -3.28, "dipole_D": 3.28, "starts_tried": 8}, {"distance_Å": 1.0, "screening": 0.00863, "electrons": "38 σ, 40 π, 16 δ, 4 φ", "spin": 0, "S²": 0.0, "highest_filled_level_eV": -3.48, "dipole_D": 2.45, "starts_tried": 8}, {"distance_Å": 1.1, "screening": 0.00625, "electrons": "38 σ, 40 π, 16 δ, 4 φ", "spin": 0, "S²": 0.0, "highest_filled_level_eV": -3.73, "dipole_D": 1.72, "starts_tried": 8}, {"distance_Å": 1.2, "screening": 0.00454, "electrons": "38 σ, 40 π, 16 δ, 4 φ", "spin": 0, "S²": 0.0, "highest_filled_level_eV": -4.02, "dipole_D": 1.16, "starts_tried": 10}, {"distance_Å": 1.3, "screening": 0.00326, "electrons": "38 σ, 40 π, 16 δ, 4 φ", "spin": 0, "S²": 0.0, "highest_filled_level_eV": -4.34, "dipole_D": 0.79, "starts_tried": 10}, {"distance_Å": 1.4, "screening": 0.00229, "electrons": "38 σ, 40 π, 16 δ, 4 φ", "spin": 0, "S²": 0.0, "highest_filled_level_eV": -4.7, "dipole_D": 0.63, "starts_tried": 10}, {"distance_Å": 1.5, "screening": 0.00153, "electrons": "38 σ, 40 π, 16 δ, 4 φ", "spin": 0, "S²": 0.0, "highest_filled_level_eV": -5.07, "dipole_D": 0.63, "starts_tried": 10}, {"distance_Å": 1.6, "screening": 0.000954, "electrons": "38 σ, 40 π, 16 δ, 4 φ", "spin": 0, "S²": 0.0, "highest_filled_level_eV": -5.41, "dipole_D": 0.77, "starts_tried": 10}, {"distance_Å": 1.8, "screening": 0.00019, "electrons": "38 σ, 40 π, 16 δ, 4 φ", "spin": 0, "S²": 0.0, "highest_filled_level_eV": -5.97, "dipole_D": 1.2, "starts_tried": 10}, {"distance_Å": 2.0, "screening": -0.000203, "electrons": "38 σ, 40 π, 16 δ, 4 φ", "spin": 0, "S²": 0.0, "highest_filled_level_eV": -6.34, "dipole_D": 1.62, "starts_tried": 10}, {"distance_Å": 2.2, "screening": -0.000364, "electrons": "38 σ, 40 π, 16 δ, 4 φ", "spin": 0, "S²": 0.0, "highest_filled_level_eV": -6.42, "dipole_D": 1.94, "starts_tried": 16}]}, "convergence_with_the_basis": [{"distance_Å": 0.4, "r²SCAN_eV": {"double_zeta": 3527.7, "triple_zeta": 3495.1, "quadruple_zeta": 3491.1}, "triple_over_quadruple_in_%": 0.1}, {"distance_Å": 0.9, "r²SCAN_eV": {"double_zeta": 244.2, "triple_zeta": 240.8, "quadruple_zeta": 240.2}, "triple_over_quadruple_in_%": 0.2}, {"distance_Å": 1.4, "r²SCAN_eV": {"double_zeta": 29.86, "triple_zeta": 29.32, "quadruple_zeta": 29.22}, "triple_over_quadruple_in_%": 0.3}, {"distance_Å": 1.8, "r²SCAN_eV": {"double_zeta": 2.022, "triple_zeta": 1.894, "quadruple_zeta": 1.862}, "triple_over_quadruple_in_%": 1.7}], "against_VASP": {"about": "How close VASP's PAW files can come. These are other runs than those above: r²SCAN without spin and with Fermi smearing of 0.3 eV, for the pair and its atoms, so that both codes treat spin and occupations alike. The values are free energies. VASP had its PBE-made files, a cubic box of 11 Å and the stated cutoff. Its error is against PySCF with all electrons, and includes those of its frozen cores, its overlapping spheres, its cutoff and its box, and that of PySCF's basis. The box's reached 3.5% in tests with Cs, at 3 eV. VASP's error is given as a percentage only where the all-electron repulsion is over 3 eV. A null is a run that didn't converge or finish, as VASP's may not where its spheres overlap far.", "values": [{"distance_Å": 0.9, "all_electrons_eV": 238.8, "VASP_eV": {"P and Bi at 400 eV": 158.3, "P and Bi_d at 400 eV": 194.0, "P_h and Bi_sv_GW at 900 eV": 175.5}, "error_in_%": {"P and Bi at 400 eV": -33.7, "P and Bi_d at 400 eV": -18.8, "P_h and Bi_sv_GW at 900 eV": -26.5}}, {"distance_Å": 1.0, "all_electrons_eV": 152.7, "VASP_eV": {"P and Bi at 400 eV": 120.2, "P and Bi_d at 400 eV": 138.6, "P_h and Bi_sv_GW at 900 eV": 127.4}, "error_in_%": {"P and Bi at 400 eV": -21.3, "P and Bi_d at 400 eV": -9.2, "P_h and Bi_sv_GW at 900 eV": -16.6}}, {"distance_Å": 1.1, "all_electrons_eV": 99.79, "VASP_eV": {"P and Bi at 400 eV": 89.6, "P and Bi_d at 400 eV": 98.3, "P_h and Bi_sv_GW at 900 eV": 91.6}, "error_in_%": {"P and Bi at 400 eV": -10.2, "P and Bi_d at 400 eV": -1.5, "P_h and Bi_sv_GW at 900 eV": -8.2}}, {"distance_Å": 1.2, "all_electrons_eV": 65.8, "VASP_eV": {"P and Bi at 400 eV": 65.25, "P and Bi_d at 400 eV": 68.36, "P_h and Bi_sv_GW at 900 eV": 63.9}, "error_in_%": {"P and Bi at 400 eV": -0.8, "P and Bi_d at 400 eV": 3.9, "P_h and Bi_sv_GW at 900 eV": -2.9}}, {"distance_Å": 1.3, "all_electrons_eV": 43.04, "VASP_eV": {"P and Bi at 400 eV": 45.9, "P and Bi_d at 400 eV": 45.6, "P_h and Bi_sv_GW at 900 eV": 42.84}, "error_in_%": {"P and Bi at 400 eV": 6.7, "P and Bi_d at 400 eV": 5.9, "P_h and Bi_sv_GW at 900 eV": -0.5}}, {"distance_Å": 1.4, "all_electrons_eV": 27.34, "VASP_eV": {"P and Bi at 400 eV": 30.53, "P and Bi_d at 400 eV": 28.68, "P_h and Bi_sv_GW at 900 eV": 27.42}, "error_in_%": {"P and Bi at 400 eV": 11.7, "P and Bi_d at 400 eV": 4.9, "P_h and Bi_sv_GW at 900 eV": 0.3}}, {"distance_Å": 1.5, "all_electrons_eV": 16.37, "VASP_eV": {"P and Bi at 400 eV": 18.73, "P and Bi_d at 400 eV": 16.77, "P_h and Bi_sv_GW at 900 eV": 16.44}, "error_in_%": {"P and Bi at 400 eV": 14.5, "P and Bi_d at 400 eV": 2.5, "P_h and Bi_sv_GW at 900 eV": 0.4}}, {"distance_Å": 1.6, "all_electrons_eV": 8.718, "VASP_eV": {"P and Bi at 400 eV": 10.16, "P and Bi_d at 400 eV": 8.698, "P_h and Bi_sv_GW at 900 eV": 8.76}, "error_in_%": {"P and Bi at 400 eV": 16.6, "P and Bi_d at 400 eV": -0.2, "P_h and Bi_sv_GW at 900 eV": 0.5}}, {"distance_Å": 1.8, "all_electrons_eV": -0.082, "VASP_eV": {"P and Bi at 400 eV": 0.355, "P and Bi_d at 400 eV": -0.197, "P_h and Bi_sv_GW at 900 eV": -0.071}}, {"distance_Å": 2.0, "all_electrons_eV": -3.798, "VASP_eV": {"P and Bi at 400 eV": -3.639, "P and Bi_d at 400 eV": -3.844, "P_h and Bi_sv_GW at 900 eV": -3.796}}, {"distance_Å": 2.2, "all_electrons_eV": -4.951, "VASP_eV": {"P and Bi at 400 eV": -4.885, "P and Bi_d at 400 eV": -4.965, "P_h and Bi_sv_GW at 900 eV": -4.954}}]}, "run_times": ["a free atom's levels in PySCF, in r²SCAN and then Hartree–Fock, to choose its frozen core, 2 runs (1 atoms): 3 to 11 s each on 16 vCPUs (AMD EPYC, Intel Xeon).", "all-electron runs of a free atom in PySCF: a search of its configurations in r²SCAN, and then LDA, PBE0, ωB97M-V, Hartree–Fock, MP2 and CCSD(T), 2 runs (1 atoms): 6 to 89 s each on 16 vCPUs (AMD EPYC).", "all-electron runs of the pair at each distance in PySCF: a search of its configurations in r²SCAN, and then LDA, PBE0, ωB97M-V, Hartree–Fock, MP2 and CCSD(T) (2 atoms): 2,039 s on 32 vCPUs (AMD EPYC).", "a search of the pair's configurations, in all-electron Hartree–Fock in PySCF (2 atoms): 704 s on 16 vCPUs (AMD EPYC).", "all-electron r²SCAN single points without spin in PySCF, of the pair and its atoms (2 atoms): 134 s on 16 vCPUs (AMD EPYC)."]}